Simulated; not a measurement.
{"formula": "CaYAgTe3", "space_group": "C2/m", "property": "orbital make-up of the electronic states", "method": {"name": "r²SCAN+rVV10, with Löwdin's projections of the states", "program": "our DFT code", "known_error": "In our tests on 61 crystals, our DFT code and VASP agreed within 0.05 eV on a centre and 1 point on a share nine times in ten, but another choice of orbitals often changes a share by 10 to 60% of itself, and typically moves a centre by 0.1 eV, or by 0.3 for an early metal's d and 0.7 for a metal's p."}, "notes": ["Our DFT code projects the states on free atoms' orbitals, made orthogonal by Löwdin's method, and our own script averages over energy, so counts and shares are approximate.", "A shell's centre is the mean energy of the middle 80% of its filled states, over all its element's atoms, and its marks are the means around their 10% and 90% points. Its count includes its share of the bonds, so a formally empty shell has one too.", "Energies are from the valence-band top, and states are counted down to −12 eV, or −17 for Y 4d, Te 5s and Te 5p. A shell may have gaps between its marks, so its centre is a mean and needn't be a level. Weight in a distant band can pull a mark far out, and the centre too.", "The shares of the highest filled and the lowest empty state are means over any states that are degenerate with them. Those within 0.3 eV can differ, since a flatter band nearby can outweigh that state.", "The rest of the states lies in shells that aren't named, such as most elements' outer s, or in no orbital, as between the atoms. Most metals' empty p shells aren't projected on, so their neighbours' counts and shares take in part of that weight.", "The empty d shell of Ca is projected on for the shares, and not for the counts.", "The d shells of Ca and Y are wide enough to take in part of the neighbours' states, so their weight in the filled states can be too high.", "These states are calculated without spin–orbit coupling, which would split Te 5p.", "The remaining notes are on the crystal's structure and ground state.", "r²SCAN+rVV10 puts Cu's and Ag's filled d levels too high, so such a compound's gap is typically 0.6 to 1.1 eV too narrow, and can close.", "With spin–orbit coupling a gap in r²SCAN+rVV10 is usually too narrow, so it needn't be nearer the real one than the gap without."], "values": {"filled_shells": {"Ag 4d": {"electrons_per_atom": 9.9, "centre_eV": -4.34, "lower_mark_eV": -5.0, "upper_mark_eV": -2.7}, "Y 4d": {"electrons_per_atom": 1.9, "centre_eV": null, "lower_mark_eV": null, "upper_mark_eV": -1.2}, "Te 5s": {"electrons_per_atom": 1.8, "centre_eV": -11.03, "lower_mark_eV": -11.5, "upper_mark_eV": -9.3}, "Te 5p": {"electrons_per_atom": 4.9, "centre_eV": -2.51, "lower_mark_eV": -4.5, "upper_mark_eV": -1.0}}, "shares_within_0.3_eV_of_the_valence_band_top_percent": {"Te 5p": 73, "Ag 4d": 15, "Y 4d": 6, "Ca 3d": 2, "the rest": 3}, "shares_within_0.3_eV_of_the_conduction_band_bottom_percent": {"Y 4d": 63, "Ca 3d": 21, "Te 5p": 6, "Ag 4d": 1, "the rest": 9}, "shares_of_the_highest_filled_state_percent": {"Te 5p": 76, "Ag 4d": 16, "Y 4d": 5, "Ca 3d": 1, "the rest": 1}, "shares_of_the_lowest_empty_state_percent": {"Y 4d": 64, "Ca 3d": 24, "Te 5p": 2, "the rest": 9}}, "structure": {"cell": {"a": 19.569, "b": 4.284, "c": 8.782, "beta": 102.45}, "sites": [["Ag", "4i", 0.0414, 0, 0.713], ["Ca", "4i", 0.3761, 0, 0.9317], ["Y", "4i", 0.3367, 0, 0.4111], ["Te", "2a", 0, 0, 0], ["Te", "2d", 0, 0.5, 0.5], ["Te", "4i", 0.1735, 0, 0.3463], ["Te", "4i", 0.1845, 0, 0.8455]], "relaxed_in": "r²SCAN+rVV10", "starting_structure": "a calculated one from the Open Quantum Materials Database"}, "ground_state": {"method": "r²SCAN+rVV10", "program": "our DFT code", "energy_above_hull_meV_per_atom": 44, "magnetic_order": "none"}, "notes_on_the_results": {"notes": ["Part of Y 4d lies far down, among the s bands, which pull its lower mark down to −9.3 eV, and can pull its centre too, which comes out at −3.12 eV, so neither is given as a value."]}, "run_times": {"this_property": ["Our DFT code, r²SCAN+rVV10 single point with density of states, 2 runs (12 atoms, 196 k-points, 1,183-point k-mesh for the density of states): 1.7 to 2.4 min each on 16 vCPUs (Intel Xeon).", "Of these, the runs added for the analysis of the shells (methods run: r²SCAN+rVV10) used 38 vCPU-minutes.", "Of these, the runs added for the analysis of the band edges (methods run: r²SCAN+rVV10) used 27 vCPU-minutes.", "A calculation may also rest on runs that weren't added for it."]}}